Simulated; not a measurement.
{"formula": "InTe", "space_group": "Fm-3m", "property": "relaxed structure and ground state", "method": {"name": "BEEF-vdW", "program": "VASP 6.6.1", "in_general": "The crystal is relaxed with density functional theory in VASP, a plane-wave PAW code, using BEEF-vdW, a nonlocal van der Waals functional that was trained on molecules, solids and surfaces, with spin. DFT starts from a learned potential's guess (PET-MAD or PET-OMat) where that lies near the starting structure, and from the starting structure too where the guess goes far. A few collinear magnetic orders are tried wherever a moment survives, and the relaxation keeps the starting symmetry unless such an order lowers it. All this is at 0 K, for perfectly ordered crystals, without zero-point energy, spin–orbit coupling or a Hubbard U. VASP gives the energies, forces and stresses, and our own optimiser moves the atoms and the cell, with the stress corrected for the finite cutoff."}, "structure": {"cell": {"a": 6.367}, "sites": [["In", "4a", 0, 0, 0], ["Te", "4b", 0.5, 0.5, 0.5]], "relaxed_in": "BEEF-vdW", "starting_structure": "a measured one from the Crystallography Open Database", "before_relaxation": {"space_group": "Fm-3m", "cell": {"a": 6.16}, "sites": [["In", "4a", 0, 0, 0], ["Te", "4b", 0.5, 0.5, 0.5]]}}, "values": {"volume_Å3_per_atom": 32.27, "density_g_per_cm3": 6.24, "formation_energy_eV_per_atom": -0.292, "band_gap_eV": 0.0, "magnetic_order": "none"}, "measured": ["Measured at an unlisted temperature: a = 6.160 Å (Science 147, 1569, 1965; COD 1539306). That crystal was made under high pressure. The relaxed volume is 10.4% larger."], "notes_on_the_results": {"notes": ["Relaxed InTe: space group Fm-3m, 2 atoms in the primitive cell, 32.27 Å³ per atom, 6.24 g/cm³", "Neighbours: In has 6 Te at 3.18 Å [InTe₆ octahedron]. Te has 6 In at 3.18 Å.", "Formation energy: −0.292 eV per atom, from tetragonal In (space group I4/mmm) and trigonal Te (space group P3_121).", "Magnetism: no moments survive from a start with parallel spins.", "Band gap (BEEF-vdW): none, so it is a metal. The density of states at the Fermi level, averaged over about 0.1 eV, is 0.57 per eV per atom."]}, "run_times": {"this_calculation": ["VASP, BEEF-vdW single point (2 atoms, 4×4×4 k-mesh, spin-polarised, light settings): 19 s on 16 vCPUs (AMD EPYC).", "The learned potential PET-OMat, finite-difference Hessian to precondition DFT's relaxation, 2 runs (2 atoms): 7 to 9 s each on 4 vCPUs (AMD EPYC).", "VASP, BEEF-vdW relaxation, 2 runs (2 atoms): 35 s (9×9×9 k-mesh, 2 steps) and 57 s (12×12×12 k-mesh, 3 steps) on 16 vCPUs.", "VASP, BEEF-vdW single point with band energies (2 atoms, 9×9×9 k-mesh, bands at 72 k-points): 18 s on 16 vCPUs (Intel Xeon).", "Together these used 35 vCPU-minutes."]}}